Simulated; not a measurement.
{"material": "amorphous Si₆₆Ge₃₄ oxide", "family": "silicate glasses and oxynitrides", "design": {"base": "Si", "second": "Ge", "second_percent": 34, "third": null, "third_percent": 0, "fourth": null, "fourth_percent": 0, "nitrogen": 0}, "nominal_atomic_percent": {"Ge": 11.33, "O": 66.67, "Si": 22.0}, "method": "One cell of this glass, which learned potentials quenched from the melt and DFT then relaxed. One cell's values scatter about the glass's. Springs kept the hot anions from pairing. So fast a quench leaves more disorder than a real glass has, and the composition may really crystallise or unmix. VASP then calculated the cells in r²SCAN+rVV10 at one k-point, without spin. A cell counts as relaxed if no force is over 0.15 eV/Å. A learned potential proposes how the ions follow a strain or a field, and directions in which it slides are pinned. That can leave one cell's modulus a fifth too high. The moduli are Voigt's averages, an upper bound. Neighbours are counted within 1.32 times the cation's usual distance to its three nearest anions, and their means are over the cations. The mean bond length averages each kind of bond's median. The formation energy is from the elements' crystals and molecules, whose runs had their own cutoff and k-meshes, with no correction. The electrons' responses are plain r²SCAN's. The spectrum is of independent electrons on a finer mesh, with the empty bands raised by HSE06's shift. Tauc's line is fitted where α is 30,000 to 200,000 per cm, and no gap is given where it ends well below the cells' lowest transitions. The index is at 633 nm, from ε∞ in a finite field, with that spectrum's dispersion.", "check_against_measurements": {"summary": "Against measurements on dense films and bulk glasses of oxides and oxynitrides, this method's mean error, and its root-mean-square error in a change, were: density 1% low and 5% (45 cases); Young's modulus 18% low and 21% (29 cases); index 1% high and 3% (34 cases); dielectric constant κ 3% low and 37% (76 cases); Tauc gap 13% low and 23% (31 cases, and 1 with no value). Over amorphous materials of all sorts, they were 1% high and 2% for 50 bond lengths, and 1% high and 13% for 53 coordination numbers. No formation energy or thermal conductivity was compared.", "properties": {"density": {"bar": "met", "least_change_taken_as_resolved": "12%"}, "Young's modulus": {"bar": "missed, with an error in a change of 21% (23% among films), against a bar of 11% and 64% for predicting no change", "least_change_taken_as_resolved": "26%"}, "refractive index": {"bar": "missed, with an error in a change of 4.1% among films, against a bar of 3.5% and 19% for predicting no change", "least_change_taken_as_resolved": "7%"}, "dielectric constant κ": {"bar": "missed, with an error in a change of 37% (45% among films), against a bar of 15% and 90% for predicting no change", "least_change_taken_as_resolved": "57%"}, "Tauc gap": {"bar": "missed, with an error in a change of 23%, against a bar of 9% and 39% for predicting no change", "least_change_taken_as_resolved": "26%"}, "mean bond length": {"bar": "missed, with an error in a change of 2.7% among films, against a bar of 2% and 22% for predicting no change", "least_change_taken_as_resolved": "4%"}, "mean coordination number": {"bar": "missed, with an error in a change of 13% (15% among films), against a bar of 10% and 69% for predicting no change", "least_change_taken_as_resolved": "17%"}}}, "atoms_in_the_cell": {"Ge": 11, "O": 66, "Si": 22}, "density_g_per_cm3": 2.814, "youngs_modulus_gpa": 68.78, "mean_coordination": 4.0, "mean_bond_length_angstrom": 1.663, "formation_energy_ev_per_atom": -2.563, "static_dielectric_constant": 4.409, "refractive_index": 1.53, "tauc_gap_ev": 6.219, "bulk_modulus_gpa": 42.339, "shear_modulus_gpa": 27.976, "electronic_dielectric_constant": 2.311, "hse06_gap_between_levels_at_gamma_ev": 6.219, "failures": [], "structure_from_the_learned_potential": {"cubic_cell_side_angstrom": 11.351, "positions_angstrom": {"Ge": [[8.232, 2.549, 3.15], [11.324, 7.738, 10.987], [6.453, 4.642, 4.452], [5.927, 10.88, 10.017], [9.375, 6.528, 1.493], [5.004, 2.759, 1.316], [10.595, 10.499, 4.42], [3.255, 0.244, 5.582], [0.092, 2.183, 10.753], [10.469, 10.744, 10.223], [4.48, 1.448, 8.027]], "O": [[0.198, 9.055, 4.73], [6.677, 5.565, 10.329], [9.701, 7.763, 0.312], [4.461, 0.174, 6.843], [8.427, 1.037, 2.358], [8.944, 2.571, 4.748], [6.468, 11.183, 0.295], [0.995, 7.595, 1.041], [9.71, 6.18, 8.132], [3.053, 5.251, 6.904], [8.814, 7.245, 5.865], [7.147, 9.777, 9.418], [6.527, 0.164, 4.52], [0.257, 3.103, 5.387], [0.292, 4.068, 2.986], [10.415, 10.613, 2.692], [5.512, 1.369, 2.199], [0.134, 0.487, 5.056], [6.983, 3.998, 5.998], [6.632, 3.235, 3.403], [9.161, 8.705, 7.983], [7.388, 10.331, 6.948], [3.05, 1.563, 9.032], [3.956, 0.618, 4.052], [7.96, 9.841, 1.986], [10.094, 5.185, 4.9], [6.415, 3.62, 0.706], [3.444, 8.186, 0.579], [3.899, 3.786, 2.209], [4.914, 5.36, 4.025], [9.617, 7.083, 3.155], [0.359, 6.464, 9.859], [2.273, 8.71, 3.05], [4.469, 9.923, 10.222], [9.497, 11.087, 0.276], [7.604, 1.402, 6.515], [3.495, 4.148, 9.376], [11.269, 1.75, 7.475], [2.217, 1.522, 6.133], [0.01, 9.249, 10.115], [7.584, 5.878, 4.08], [5.316, 5.447, 8.048], [2.95, 6.303, 2.408], [4.6, 3.032, 7.275], [0.846, 6.642, 7.272], [5.239, 5.854, 1.319], [0.141, 4.325, 8.182], [4.069, 2.281, 11.282], [10.537, 5.292, 0.961], [5.001, 7.423, 9.77], [9.085, 3.785, 2.324], [2.425, 7.582, 5.472], [1.362, 5.384, 4.936], [9.4, 11.056, 8.853], [0.435, 0.529, 10.371], [7.225, 7.032, 8.138], [6.022, 8.594, 0.575], [9.151, 3.367, 7.314], [10.908, 2.517, 1.01], [2.498, 10.082, 5.378], [8.996, 10.757, 5.053], [5.418, 10.205, 2.57], [1.57, 3.074, 10.679], [10.165, 2.698, 9.678], [5.813, 0.991, 9.084], [7.778, 5.939, 1.291]], "Si": [[0.611, 1.682, 6.007], [1.961, 6.206, 6.18], [2.436, 7.714, 1.763], [6.073, 6.402, 9.087], [10.6, 3.895, 1.778], [8.269, 10.011, 8.282], [9.053, 6.367, 4.52], [7.628, 11.337, 5.709], [8.159, 2.869, 6.153], [4.072, 4.46, 7.886], [3.046, 2.772, 10.128], [5.368, 0.269, 3.367], [6.545, 5.244, 0.553], [8.694, 7.247, 7.492], [10.503, 3.034, 8.129], [4.241, 5.346, 2.508], [1.837, 8.833, 4.621], [6.471, 9.936, 1.358], [4.702, 8.478, 10.962], [9.097, 10.999, 1.827], [11.282, 5.923, 8.391], [0.142, 4.442, 4.541]]}}, "structure_relaxed_by_dft": {"cubic_cell_side_angstrom": 11.343, "positions_angstrom": {"Ge": [[8.223, 2.545, 3.147], [11.31, 7.728, 10.971], [6.437, 4.643, 4.443], [5.937, 10.881, 10.023], [9.364, 6.524, 1.492], [5.008, 2.754, 1.314], [10.587, 10.494, 4.42], [3.253, 0.249, 5.581], [0.091, 2.179, 10.749], [10.462, 10.737, 10.203], [4.488, 1.448, 8.026]], "O": [[0.197, 9.045, 4.729], [6.689, 5.57, 10.317], [9.683, 7.761, 0.304], [4.465, 0.173, 6.837], [8.417, 1.034, 2.348], [8.923, 2.56, 4.752], [6.472, 11.174, 0.313], [0.978, 7.586, 1.044], [9.705, 6.178, 8.134], [3.06, 5.249, 6.894], [8.82, 7.249, 5.865], [7.16, 9.774, 9.429], [6.524, 0.177, 4.518], [0.249, 3.101, 5.386], [0.289, 4.074, 2.982], [10.413, 10.613, 2.69], [5.517, 1.362, 2.193], [0.137, 0.492, 5.044], [6.964, 3.995, 5.993], [6.62, 3.242, 3.387], [9.168, 8.707, 7.985], [7.375, 10.314, 6.948], [3.048, 1.558, 9.021], [3.95, 0.627, 4.048], [7.964, 9.821, 1.991], [10.083, 5.179, 4.901], [6.42, 3.61, 0.692], [3.429, 8.18, 0.571], [3.896, 3.775, 2.211], [4.902, 5.369, 4.014], [9.615, 7.081, 3.153], [0.367, 6.452, 9.851], [2.27, 8.707, 3.044], [4.47, 9.927, 10.216], [9.49, 11.081, 0.266], [7.583, 1.398, 6.528], [3.5, 4.143, 9.364], [11.251, 1.744, 7.474], [2.215, 1.526, 6.138], [0.012, 9.239, 10.096], [7.576, 5.878, 4.088], [5.324, 5.446, 8.041], [2.938, 6.296, 2.393], [4.607, 3.03, 7.262], [0.847, 6.628, 7.261], [5.229, 5.835, 1.305], [0.14, 4.312, 8.179], [4.07, 2.276, 11.27], [10.52, 5.287, 0.944], [4.996, 7.416, 9.764], [9.079, 3.79, 2.333], [2.43, 7.577, 5.465], [1.367, 5.378, 4.928], [9.395, 11.066, 8.832], [0.441, 0.526, 10.363], [7.226, 7.043, 8.131], [6.013, 8.584, 0.577], [9.134, 3.365, 7.316], [10.904, 2.513, 1.017], [2.495, 10.078, 5.378], [8.986, 10.749, 5.057], [5.416, 10.189, 2.581], [1.568, 3.074, 10.666], [10.146, 2.695, 9.683], [5.825, 1.001, 9.085], [7.766, 5.937, 1.304]], "Si": [[0.608, 1.682, 6.009], [1.967, 6.2, 6.171], [2.424, 7.708, 1.757], [6.077, 6.406, 9.078], [10.59, 3.895, 1.774], [8.266, 10.01, 8.278], [9.048, 6.367, 4.52], [7.614, 11.327, 5.712], [8.138, 2.866, 6.158], [4.08, 4.459, 7.875], [3.046, 2.767, 10.119], [5.363, 0.27, 3.366], [6.547, 5.236, 0.547], [8.697, 7.25, 7.49], [10.483, 3.027, 8.131], [4.229, 5.34, 2.498], [1.837, 8.827, 4.616], [6.47, 9.918, 1.369], [4.692, 8.475, 10.952], [9.093, 10.987, 1.819], [11.278, 5.911, 8.384], [0.14, 4.44, 4.539]]}}, "run_times": ["melt and quench on the learned potential PET-MAD-S 1.6 (with VASP's single points, to correct its pressure), 3 runs (99 atoms): 7,002 to 11,638 s each on 4 vCPUs (AMD EPYC).", "r²SCAN+rVV10 relaxation in VASP, 6 runs (99 to 102 atoms): 489 to 2,331 s each on 16 vCPUs (AMD EPYC, Intel Xeon).", "r²SCAN response to a field in VASP, 4 runs (99 to 102 atoms): 1,386 to 2,707 s each on 16 vCPUs (AMD EPYC, Intel Xeon).", "r²SCAN response to a field in VASP (again, by damped steps, as the Born charges had missed their sum rule), 4 runs (99 to 102 atoms): 1,518 to 4,916 s each on 16 vCPUs (AMD EPYC, Intel Xeon).", "r²SCAN+rVV10 force constants in VASP, 4 runs (99 to 102 atoms): 758 to 1,797 s each on 16 vCPUs (AMD EPYC).", "r²SCAN+rVV10 elastic constants in VASP, 6 runs (99 to 102 atoms): 1,521 to 2,705 s each on 16 vCPUs (AMD EPYC, Intel Xeon).", "HSE06 levels in VASP, 4 runs (99 to 102 atoms): 212 to 267 s each on 16 vCPUs (AMD EPYC, Intel Xeon).", "r²SCAN optical spectrum in VASP, 4 runs (99 to 102 atoms): 696 to 965 s each on 16 vCPUs (AMD EPYC, Intel Xeon).", "melt and quench on the learned potential PET-MAD-S 1.6, 3 runs (99 to 102 atoms): 4,370 to 5,298 s each on 4 vCPUs (Intel Xeon)."]}